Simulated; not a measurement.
{"material": "amorphous SiO₂/largely crystalline HfO₂ with an oxide layer of 75% Pm and 25% Mg", "family": "dipole layers between amorphous silica and largely crystalline hafnia", "design": {"dopant": "Pm", "codopant": "Mg", "share": 25}, "added_cations_1e14_per_cm2": {"Mg": 1.81, "Pm": 5.44}, "method": "Learned potentials made this structure. NEP89 quenched the two films, and PET-MAD relaxed them, and then, with every mass set to 25 u, melted the middle of the stack at 5000 K, held it at 3200 K for 4.5 ps, cooled it to 1400 K in 9 ps and then to 100 K, and relaxed it. r²SCAN in our DFT code at 500 eV (PAW, Γ point, dipole correction) then relaxed it for up to 12 steps, towards 0.12 eV/Å. Atoms tagged 0 stayed where the potentials put them, and those tagged 2 moved as one body. The undoped stacks' and crystalline oxides' values were calculated beforehand in our DFT code, with the same PAW files. A threshold shift is the vacuum step of a blank, which is the same stack with a layer of HfO₂, less this stack's. The learned potential is poor for open 4f shells, so it melted La in place of Pm, and only the DFT relaxation tells the two apart. There Pm is trivalent, with its 4f electrons held in the core, so their levels are left out of the gap.", "check_against_measurements": "This method missed its check: for six elements, differences between mean shifts were 0.32 V off, where 0.25 was allowed and predicting no change gives 0.44. That supports a large change's direction, and not its size. The other quantities are unchecked. No measured shift was compared for Pm.", "limits": "There is no silicon channel, gate metal or fixed charge, and the layer was put at the interface by hand. The potentials have no explicit long-range electrostatics. PET-MAD's energies favour large dipoles more than r²SCAN's do, so it probably exaggerates differences between layers. The slab's free faces can set its gap. The melt's height is fixed by an assumed volume for each oxide, which the added thickness mostly repeats.", "note": "This is one small glass. Its step scatters from glass to glass by 0.6 to 1.2 V, depending on the layer, so only the mean of many is a prediction. A state's shares are as our DFT code divides it among the atoms, and another division would give other shares.", "caution": "Some of these results are doubtful; see the notes after them.", "zero_of_the_shifts": "The blank only adds HfO₂ to HfO₂, which should shift nothing, yet its vacuum step lies 0.26 ± 0.05 V from that of the stack with no layer, for an unknown cause. So the zero of these shifts is unsure by about that much, and those from the blank were mostly more negative than the measured ones.", "threshold_shift_of_all_cells_V": {"mean": -0.619, "standard_error": 0.078, "cells": 128, "mean_from_the_stack_with_no_layer": -0.355}, "r2SCAN": {"vacuum_step_hafnia_less_silica_eV": -0.916, "slab_gap_eV": 4.32, "highest_filled_state_shares": {"O": 0.94, "Si": 0.0, "Hf": 0.03, "Mg": 0.0, "Pm": 0.03}, "lowest_empty_state_shares": {"O": 0.5, "Si": 0.03, "Hf": 0.28, "Mg": 0.0, "Pm": 0.19}, "threshold_shift_V": -0.942, "largest_force_left_eV_per_angstrom": 0.12, "dopants": {"Mg": {"effective_coordination_number": 5.07, "oxygen_bond_angstrom": 2.055, "share_of_its_oxygens_on_Si": 0.55, "share_of_its_oxygens_on_Hf": 0.27}, "Pm": {"effective_coordination_number": 5.57, "oxygen_bond_angstrom": 2.387, "share_of_its_oxygens_on_Si": 0.64, "share_of_its_oxygens_on_Hf": 0.32}}, "Si_O_Si_bridges": 42, "oxygens_on_one_Si": 12, "O_O_bonds": 0}, "structure_from_the_learned_potentials": {"cell_angstrom": [10.5, 10.5, 29.0], "elements": "O O Si O Si O O O O O Si Si O O O O O O O Si O O Si O O O O O Si O O O O Si O Si O Si O O Si O O O Si O O O Si O Si Si Si Si Si O O O O O O O O O Si Si Si Si O Si O Si Hf O O O Hf Hf O O O O O O Hf Hf O O O O O O O O O O O O O O O Hf Hf O O Hf Hf O O Hf Hf O O O Hf O O Hf Hf Hf O Hf O O O O O Hf O O Hf Hf O Hf O O O O Hf Hf O O Hf Hf O O O Mg Pm Pm O O O Pm O Mg Pm Pm Pm O O O O", "tags": "0001001101111000001110110011010100000101011001001011111111001111100000001122122121212221211112212222221121111222212211221121211222112111121211121111111111111111111", "positions_angstrom": [[3.497, 2.172, 6.396], [4.709, 10.22, 8.723], [0.591, 2.062, 8.757], [7.441, 2.59, 9.52], [2.102, 1.363, 6.406], [1.678, 7.81, 5.298], [1.867, 2.288, 12.719], [7.059, 1.132, 12.987], [9.574, 1.588, 8.414], [0.752, 2.014, 10.352], [7.07, 4.117, 9.842], [0.331, 6.011, 12.422], [6.118, 4.326, 11.167], [1.025, 2.388, 5.74], [9.637, 4.157, 6.489], [4.038, 8.484, 5.95], [7.383, 0.137, 8.365], [5.687, 0.768, 6.556], [5.292, 7.802, 10.63], [4.668, 4.977, 11.743], [10.288, 6.396, 10.846], [10.448, 8.305, 9.031], [4.565, 1.02, 9.704], [8.372, 4.982, 10.316], [1.365, 6.654, 7.678], [8.922, 6.267, 8.109], [8.021, 7.668, 10.257], [2.449, 7.841, 9.963], [2.509, 8.99, 6.056], [4.558, 0.622, 16.007], [2.26, 10.498, 5.53], [3.174, 1.313, 10.411], [4.19, 7.248, 8.326], [8.236, 1.189, 9.233], [9.948, 6.637, 5.763], [6.011, 10.142, 7.697], [7.526, 5.428, 6.069], [3.968, 7.172, 9.902], [5.747, 3.474, 6.47], [4.778, 8.482, 15.018], [4.978, 2.168, 7.01], [6.749, 9.193, 12.152], [9.654, 5.406, 13.321], [4.911, 2.234, 8.653], [9.001, 5.64, 6.617], [1.608, 4.976, 12.497], [5.216, 6.1, 6.43], [1.629, 1.094, 7.954], [1.871, 1.366, 11.338], [0.963, 3.523, 8.117], [2.557, 3.766, 13.064], [9.018, 6.424, 9.742], [8.578, 1.312, 12.303], [5.958, 0.104, 12.37], [6.761, 7.751, 11.366], [3.933, 5.658, 10.451], [7.138, 6.62, 12.423], [1.497, 10.433, 11.906], [6.573, 4.87, 8.523], [2.074, 9.091, 7.608], [8.592, 0.618, 10.732], [5.578, 0.749, 10.931], [2.54, 9.768, 14.812], [4.755, 0.124, 13.45], [4.15, 9.964, 14.901], [6.244, 4.941, 6.916], [4.938, 7.596, 6.958], [1.471, 7.997, 8.604], [6.199, 8.6, 7.23], [1.042, 6.544, 6.079], [1.518, 5.007, 5.796], [0.704, 3.779, 6.515], [9.827, 8.924, 19.508], [4.516, 2.483, 19.769], [6.308, 6.451, 21.887], [9.808, 3.928, 21.697], [6.184, 3.745, 19.451], [8.058, 5.336, 22.179], [8.053, 9.215, 23.633], [7.885, 2.584, 19.41], [6.308, 3.927, 21.695], [5.701, 2.722, 17.598], [2.807, 6.451, 21.889], [1.118, 7.82, 19.768], [4.557, 5.337, 22.179], [1.056, 0.088, 22.165], [8.061, 6.776, 23.699], [8.135, 5.042, 20.029], [9.807, 1.208, 21.879], [1.019, 10.299, 20.052], [8.158, 10.346, 20.012], [2.731, 10.305, 18.084], [4.46, 5.06, 19.994], [4.555, 9.216, 23.637], [4.557, 6.775, 23.702], [1.155, 5.715, 16.157], [6.304, 9.179, 21.684], [4.556, 3.962, 23.648], [9.808, 6.454, 21.877], [4.555, 1.52, 23.694], [9.808, 9.182, 21.682], [6.308, 7.926, 23.27], [4.373, 6.177, 18.112], [2.716, 7.465, 17.863], [2.807, 9.177, 21.683], [8.211, 6.24, 18.232], [9.787, 3.656, 19.607], [1.011, 5.058, 19.969], [1.102, 2.495, 19.972], [1.056, 5.336, 22.178], [9.808, 7.924, 23.264], [1.058, 3.962, 23.65], [1.057, 1.52, 23.696], [3.857, 3.618, 12.095], [2.807, 7.925, 23.27], [2.806, 1.203, 21.878], [8.056, 1.835, 16.184], [4.479, 1.107, 18.146], [9.807, 2.67, 23.277], [6.307, 2.669, 23.275], [2.669, 2.32, 17.856], [1.079, 1.088, 18.509], [8.056, 3.962, 23.652], [0.695, 2.66, 15.546], [2.805, 3.927, 21.694], [4.522, 10.333, 19.982], [6.298, 5.384, 18.21], [4.555, 0.087, 22.163], [1.052, 6.775, 23.699], [6.307, 1.203, 21.881], [8.25, 1.124, 18.026], [2.808, 3.612, 19.632], [8.057, 1.52, 23.698], [2.859, 8.871, 19.469], [9.907, 10.293, 17.963], [9.788, 4.898, 17.996], [4.509, 6.014, 16.14], [1.056, 9.215, 23.636], [1.038, 6.293, 18.229], [8.057, 0.09, 22.164], [8.073, 6.217, 16.26], [8.899, 2.845, 12.383], [6.339, 9.239, 19.605], [2.807, 2.669, 23.273], [2.98, 3.993, 14.579], [7.188, 4.293, 14.375], [9.988, 2.292, 18.087], [2.156, 3.799, 16.345], [6.351, 6.555, 14.734], [10.339, 8.992, 11.357], [9.894, 7.476, 18.041], [4.807, 7.894, 19.206], [0.857, 7.458, 12.931], [2.759, 6.86, 14.818], [9.524, 0.228, 13.051], [8.008, 4.642, 12.525], [0.812, 0.765, 14.453], [6.12, 2.463, 15.239], [9.483, 4.318, 15.52], [6.368, 0.069, 18.085], [7.832, 7.9, 19.356], [2.766, 4.862, 18.035], [4.592, 5.924, 13.036]]}, "structure_after_r2SCAN": {"cell_angstrom": [10.5, 10.5, 29.0], "elements": "O O Si O Si O O O O O Si Si O O O O O O O Si O O Si O O O O O Si O O O O Si O Si O Si O O Si O O O Si O O O Si O Si Si Si Si Si O O O O O O O O O Si Si Si Si O Si O Si Hf O O O Hf Hf O O O O O O Hf Hf O O O O O O O O O O O O O O O Hf Hf O O Hf Hf O O Hf Hf O O O Hf O O Hf Hf Hf O Hf O O O O O Hf O O Hf Hf O Hf O O O O Hf Hf O O Hf Hf O O O Mg Pm Pm O O O Pm O Mg Pm Pm Pm O O O O", "tags": "0001001101111000001110110011010100000101011001001011111111001111100000001122122121212221211112212222221121111222212211221121211222112111121211121111111111111111111", "positions_angstrom": [[3.497, 2.172, 6.396], [4.709, 10.22, 8.723], [0.591, 2.062, 8.757], [7.419, 2.562, 9.471], [2.102, 1.363, 6.406], [1.678, 7.81, 5.298], [1.881, 2.037, 12.627], [6.978, 0.984, 12.975], [9.574, 1.588, 8.414], [0.764, 2.039, 10.338], [7.026, 4.06, 9.798], [0.303, 5.807, 12.381], [6.052, 4.248, 11.083], [1.025, 2.388, 5.74], [9.637, 4.157, 6.489], [4.038, 8.484, 5.95], [7.383, 0.137, 8.365], [5.687, 0.768, 6.556], [5.245, 7.707, 10.609], [4.552, 4.852, 11.57], [10.312, 6.258, 10.776], [10.448, 8.305, 9.031], [4.564, 1.012, 9.676], [8.355, 4.869, 10.3], [1.365, 6.654, 7.678], [8.922, 6.267, 8.109], [8.039, 7.565, 10.232], [2.431, 7.799, 9.962], [2.509, 8.99, 6.056], [4.346, 0.529, 15.552], [2.26, 10.498, 5.53], [3.148, 1.11, 10.361], [4.19, 7.248, 8.326], [8.236, 1.189, 9.233], [9.948, 6.637, 5.763], [6.011, 10.142, 7.697], [7.526, 5.428, 6.069], [3.922, 7.102, 9.875], [5.747, 3.474, 6.47], [4.779, 8.361, 14.763], [4.978, 2.168, 7.01], [6.791, 9.149, 11.956], [9.553, 5.217, 13.158], [4.911, 2.234, 8.653], [9.001, 5.64, 6.617], [1.562, 4.744, 12.54], [5.216, 6.1, 6.43], [1.629, 1.094, 7.954], [1.818, 1.191, 11.222], [0.963, 3.523, 8.117], [2.582, 3.516, 12.938], [9.009, 6.301, 9.735], [8.533, 1.146, 12.357], [5.936, 0.006, 12.204], [6.733, 7.669, 11.282], [3.871, 5.542, 10.263], [7.057, 6.535, 12.335], [1.315, 10.272, 11.708], [6.573, 4.87, 8.523], [2.074, 9.091, 7.608], [8.585, 0.613, 10.733], [5.651, 0.816, 10.837], [2.463, 9.444, 14.465], [4.593, -0.105, 13.073], [4.064, 9.777, 14.549], [6.244, 4.941, 6.916], [4.938, 7.596, 6.958], [1.471, 7.997, 8.604], [6.199, 8.6, 7.23], [1.042, 6.544, 6.079], [1.518, 5.007, 5.796], [0.704, 3.779, 6.515], [9.595, 8.783, 18.92], [4.298, 2.326, 19.29], [6.067, 6.278, 21.322], [9.567, 3.755, 21.132], [5.949, 3.606, 18.919], [7.817, 5.163, 21.614], [7.812, 9.042, 23.068], [7.624, 2.428, 18.881], [6.067, 3.754, 21.13], [5.398, 2.636, 17.106], [2.566, 6.277, 21.323], [0.91, 7.662, 19.175], [4.316, 5.164, 21.614], [0.815, -0.085, 21.6], [7.82, 6.603, 23.134], [7.916, 4.882, 19.474], [9.566, 1.034, 21.314], [0.77, 10.142, 19.461], [7.924, 10.185, 19.452], [2.483, 10.166, 17.501], [4.233, 4.901, 19.47], [4.314, 9.043, 23.072], [4.316, 6.602, 23.137], [1.022, 5.528, 15.649], [6.064, 9.006, 21.118], [4.314, 3.789, 23.083], [9.566, 6.28, 21.312], [4.314, 1.347, 23.128], [9.567, 9.009, 21.116], [6.067, 7.752, 22.704], [4.148, 6.03, 17.642], [2.48, 7.341, 17.206], [2.566, 9.004, 21.118], [8.011, 6.071, 17.684], [9.553, 3.498, 19.071], [0.756, 4.894, 19.425], [0.863, 2.328, 19.426], [0.815, 5.163, 21.613], [9.567, 7.751, 22.699], [0.817, 3.789, 23.085], [0.816, 1.346, 23.13], [3.767, 3.458, 11.828], [2.566, 7.752, 22.705], [2.565, 1.03, 21.312], [7.766, 1.91, 15.752], [4.235, 0.97, 17.664], [9.566, 2.496, 22.712], [6.066, 2.496, 22.71], [2.464, 2.176, 17.382], [0.832, 0.968, 17.935], [7.815, 3.789, 23.086], [0.546, 2.398, 15.238], [2.564, 3.753, 21.129], [4.271, 10.184, 19.421], [6.068, 5.271, 17.701], [4.314, -0.086, 21.598], [0.811, 6.602, 23.134], [6.066, 1.03, 21.316], [7.994, 0.996, 17.489], [2.58, 3.439, 19.11], [7.816, 1.347, 23.132], [2.606, 8.738, 18.882], [9.654, 10.145, 17.372], [9.586, 4.711, 17.434], [4.276, 5.842, 15.698], [0.815, 9.042, 23.07], [0.807, 6.109, 17.66], [7.816, -0.083, 21.599], [7.907, 5.979, 15.755], [8.902, 2.663, 12.588], [6.106, 9.093, 19.042], [2.566, 2.496, 22.708], [3.195, 3.449, 14.397], [6.896, 4.151, 14.035], [9.719, 2.134, 17.584], [1.983, 3.643, 15.911], [6.112, 6.349, 14.461], [10.245, 8.764, 11.316], [9.674, 7.315, 17.491], [4.541, 7.77, 18.662], [0.811, 7.276, 12.852], [2.565, 6.974, 14.663], [9.436, -0.031, 13.023], [7.898, 4.524, 12.39], [0.818, 0.535, 14.152], [5.734, 2.457, 14.854], [9.171, 3.901, 15.126], [6.13, -0.052, 17.544], [7.574, 7.775, 18.716], [2.543, 4.733, 17.566], [4.414, 5.796, 12.841]]}, "notes_on_the_results": {"known_limit": "Where our DFT code holds a lanthanide's 4f shell in the core, it uses pslibrary's PAW files with an added f projector. That projector was set by agreement with VASP, so a repeat in VASP isn't wholly independent. "}, "run_times": ["melt and quench of 2 cells with the learned potential PET-MAD, 64 runs (163 atoms): 2,687 to 6,973 s each on 4 vCPUs (AMD EPYC, Intel Xeon).", "r²SCAN relaxation in our DFT code, 128 runs (163 atoms): 160 to 1,145 s each on 16 vCPUs (AMD EPYC, Intel Xeon).", "HSE06 single point in our DFT code, 4 runs (163 atoms): 549 to 961 s each on 16 vCPUs (AMD EPYC, Intel Xeon)."]}